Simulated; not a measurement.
{"formula": "Mg2GeSe4", "space_group": "Pnma", "property": "point defect", "of": {"defect": "Ge on Se's site", "site": ["Se", "8d", 0.168, 0.5157, 0.2458]}, "method": {"name": "r²SCAN supercell at one k-point, searched from several starting structures in PBEsol, corrected for its size, and set against HSE06's band edges", "program": "VASP 6.6.1, with our DFT code for the band edges and the permittivity, and pydefect 0.10.1 for the correction", "known_error": "This sort of defect wasn't checked systematically, but donors' levels deeper than 0.1 eV were 0.4 eV from measured ones on average, and anion vacancies' 0.6 eV; formation energies were 0.5 eV off for Schottky and Frenkel pairs, nearly all in halides, and a like calculation of neutral oxygen vacancies was 0.8 eV off."}, "notes": ["The remaining notes are on the crystal's structure and ground state.", "The gap in r²SCAN is typically 20 to 30% too narrow, by our tests."], "caution": "Some of these results are doubtful; see the notes after them.", "structure": {"cell": {"a": 13.503, "b": 7.856, "c": 6.341}, "sites": [["Mg", "4a", 0, 0, 0], ["Mg", "4c", 0.2312, 0.25, 0.4968], ["Ge", "4c", 0.4116, 0.25, 0.9108], ["Se", "4c", 0.0709, 0.25, 0.748], ["Se", "4c", 0.4073, 0.25, 0.2787], ["Se", "8d", 0.168, 0.5157, 0.2458]], "relaxed_in": "r²SCAN", "starting_structure": "a calculated one from the Materials Project"}, "values": {"host_band_gap_eV": 2.43, "stable_charges": [3, 2, 0, -1, -2], "transition_levels": [{"charges": "+3/+2", "above_valence_band_eV": 0.18, "below_conduction_band_eV": 2.24}, {"charges": "+2/0", "above_valence_band_eV": 1.18, "below_conduction_band_eV": 1.25}, {"charges": "0/-1", "above_valence_band_eV": 1.95, "below_conduction_band_eV": 0.48}, {"charges": "-1/-2", "above_valence_band_eV": 2.13, "below_conduction_band_eV": 0.29}], "formation_energy_with_fermi_level_at_valence_band_top_eV": {"+4": 0.27, "+3": 0.21, "+2": 0.39, "+1": 1.91, "0": 2.74, "-1": 4.69, "-2": 6.83}, "formation_energy_with_fermi_level_in_mid_gap_eV": 2.74, "growth_for_these_energies": {"favours_the_defect": "most", "chemical_potentials_from_elements_at_0_K_eV": {"Ge": 0.0, "Se": -0.53}, "in_equilibrium_with": ["elemental Ge", "solid MgSe from the Materials Project"]}, "opposite_growth": {"chemical_potentials_from_elements_at_0_K_eV": {"Ge": -0.99, "Se": 0.0}, "in_equilibrium_with": ["elemental Se", "solid MgSe₂ from the Materials Project"], "adds_to_formation_energy_eV": 1.51}, "unpaired_electrons": {"+3": 1, "+2": 0, "0": 2, "-1": 1, "-2": 0}, "capture_of_a_carrier": {"charge_before": 1, "captures": "hole", "zero_phonon_line_eV": 1.52, "relaxation_energy_eV": 0.57, "mean_phonon_energy_meV": 19, "huang_rhys_factor": 29.4, "classical_barrier_to_nonradiative_capture_eV": 0.39, "emission_peak_if_radiative_eV": 0.95, "emission_width_at_300_K_eV": 0.41}}, "ground_state": {"method": "r²SCAN", "program": "our DFT code", "energy_above_hull_meV_per_atom": 0, "magnetic_order": "none"}, "notes_on_the_results": {"notes": ["Charges from +4 to −2 were calculated, in a supercell of 56 atoms whose images lie 10.1 Å apart. There, at one mean-value k-point, away from Γ, VASP relaxed 28 defect structures with PBEsol, and then, with r²SCAN, the best at each charge that the defect held. A relaxation stops, often at its first step in the second functional, once it is predicted to gain under 4 meV more in the first or 8 meV in the second, and that gain is counted. One that runs out of steps may have up to 50 meV left. The size correction (after Kumagai and Oba) uses a static permittivity of 9.8 to 11.5 by axis. Of three sites it is on the one that is lowest at a charge of −2, by 0.37 and 0.45 eV in PBEsol. Its other charges were started only there, and on another site its levels may differ.", "Aligned by the mean electrostatic potential, HSE06's valence-band top lies 0.34 eV below r²SCAN's, and its conduction-band bottom 0.22 eV above r²SCAN's, whose gap is 1.87 eV with the supercell's settings. Unless it is said below, a deep level stays put while those edges move, so its depth changes by that edge's shift.", "The level (+2/0) takes more than one electron at once (negative U), and there the charge +1 lies 0.34 eV higher.", "At a charge of −2, it has 1 Ge at 2.42 Å, 1 Se at 2.63 Å and 2 Mg at 2.74 to 2.78 Å, where Se had 1 Ge at 2.38 Å and 3 Mg at 2.76 to 2.78 Å (of which 1 Mg is now 3.42 Å away), and lies 0.5 Å off the site, and one Se atom has moved 0.9 Å towards the defect's site. At a charge of −1, with one unpaired electron and 51% of the atoms' spin on one Ge, it has 1 Ge at 2.46 Å, 1 Se at 2.50 Å and 2 Mg at 2.80 to 2.96 Å, where Se had 1 Ge at 2.38 Å and 3 Mg at 2.76 to 2.78 Å (of which 1 Mg is now 3.63 Å away), and lies 0.6 Å off the site, and one Se atom has moved 0.9 Å towards the defect's site. At a charge of 0, with two unpaired electrons and 61% of the atoms' spin on one Ge, it has 1 Ge at 2.46 Å and 3 Mg at 2.81 to 3.01 Å, where Se had 1 Ge at 2.38 Å and 3 Mg at 2.76 to 2.78 Å. At a charge of +2, it has 3 Se at 2.51 to 2.59 Å, where Se had 1 Ge at 2.38 Å and 3 Mg at 2.76 to 2.78 Å (of which 3 Mg are now 3.26 to 4.01 Å away and 1 Ge is now 3.56 Å away), and lies 1.9 Å off the site, and one Mg atom has moved 1.1 Å away from the defect's site. At a charge of +3, with one unpaired electron and 67% of the atoms' spin on one Ge and two Se, it has 3 Se at 2.49 to 2.56 Å, where Se had 1 Ge at 2.38 Å and 3 Mg at 2.76 to 2.78 Å (of which 3 Mg are now 3.25 to 4.07 Å away and 1 Ge is now 3.82 Å away), and lies 1.9 Å off the site, and one Mg atom has moved 1.2 Å away from the defect's site.", "At a charge of +4 it or the atoms near it can rearrange, but the best such structure that was found misses being stable by 0.06 eV where it comes nearest: it has 3 Se at 2.48 to 2.57 Å, where Se had 1 Ge at 2.38 Å and 3 Mg at 2.76 to 2.78 Å (of which 3 Mg are now 3.14 to 4.10 Å away and 1 Ge is now 4.37 Å away), and lies 2.0 Å off the site, and one Mg atom has moved 1.0 Å away from the defect's site.", "At a charge of +1 the defect can capture a hole from the valence-band top, which frees 1.52 eV. The atoms then move, by 4.9 amu^½ Å in mass-weighted distance, and give 0.57 eV to phonons, so the emission peaks at 0.95 eV. Of that relaxation, 0.11 eV is the correction for the cell's size, mostly for the ions' polarisation beyond it. The motion and its forces are only those within the cell. By the forces that set off that motion, the phonons' mean energy is 19 meV, and so the Huang–Rhys factor is 29. That makes the band 0.25 eV wide at half its height in the cold, and 0.41 eV at 300 K. The two states' parabolas cross 0.39 eV up, which is the classical barrier to capture without light. Any error in HSE06's gap passes into these energies. This capture is at the level (+2/+1), 1.52 eV above the valence-band top and 0.91 eV below the conduction-band bottom. That isn't among the levels above, since the state at a charge of +1 misses being stable by 0.34 eV where it comes nearest. In that state, with one unpaired electron and 71% of the atoms' spin on one Ge and three Se, it has 3 Se at 2.56 to 2.62 Å, where Se had 1 Ge at 2.38 Å and 3 Mg at 2.76 to 2.78 Å (of which 3 Mg are now 3.20 to 3.68 Å away and 1 Ge is now 3.46 Å away), and lies 1.7 Å off the site, and one Mg atom has moved 1.0 Å away from the defect's site. Stiff modes rule the phonons' mean energy, so the Huang–Rhys factor is a lower bound. In our tests in GaN, this method's emission peaks were 0.15 to 0.9 eV too low.", "That near the valence-band top, and at so high a charge, (+3/+2) may not lie in the gap at all, given the error of the correction for the cell's size. That near the conduction-band bottom, and at so high a charge, (−1/−2) may not lie in the gap at all, given the error of the correction for the cell's size.", "The size correction reaches 2.2 eV, so the energy at a charge of +4 is less sure. The level (+3/+2) lies inside r²SCAN's own valence band, and would leave the gap if it moved with that edge to HSE06's. The charge −1 is stable by only 0.09 eV, which is within this method's error, so it may not be stable at all. Each charge's spin was chosen at a k-point that splits degenerate levels, and in PBEsol unless another came close there, so a higher one may be the true one. Only the nearest neighbours are listed, so longer bonds may be left out. HSE06 often makes so wide a gap too narrow, by a few tenths of an eV or, in the widest, by over 2 eV, so levels may lie further from one edge or both than is given, and one just inside the true gap may be missed. The edges' error also passes into the formation energies of charged states, and of those with a shallow or localised carrier.", "The remaining notes are on the crystal's structure and ground state.", "Learned potentials relaxed some other structures of this formula and put them higher, and DFT didn't calculate them, so one may still be lower."]}, "run_times": {"this_property": ["Our DFT code, r²SCAN single point (28 atoms, 18 k-points): 24 s on 4 vCPUs (AMD EPYC).", "Our DFT code, HSE06 single point with band energies (28 atoms, 18 k-points, bands at 1 k-point): 2.7 min on 32 vCPUs (AMD EPYC).", "Our DFT code, r²SCAN single point with band energies (28 atoms, 32 k-points, bands at 4 k-points): 13 s on 16 vCPUs (AMD EPYC).", "Our DFT code, r²SCAN DFPT Γ-point phonons, permittivity and Born charges with their ground state (28 atoms, 24 k-points, further k-points of its own for the field's response): 5.5 min on 16 vCPUs (AMD EPYC).", "pydefect, finite-size charge corrections, 30 runs: 2 to 3 s each on 4 vCPUs (AMD EPYC), summing to 74 s.", "Its runs, timed or not, include those on the perfect crystal, and any on an element, but not those behind its hull of competing phases."]}}